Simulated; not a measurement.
{"formula": "BaSrNi2As4", "space_group": "Amm2", "property": "optical response and colour of a metal", "method": {"name": "r²SCAN", "program": "dft", "known_error": "In our tests on 21 metals, its reflectance near 633 nm missed the measured one by 4 percentage points in the median, but by 19 to 28 in copper, TiN and AuAl₂, and in an earlier test by 38 in VN."}, "notes": ["The spectrum is that of independent particles, without local fields or spin–orbit coupling. The free electrons' damping isn't calculated, but taken as 0.1 eV. The transitions between bands are smeared by 0.1 eV, and their lifetimes, which would smooth peaks and dips, are left out.", "A reflectance is a flat surface's at normal incidence, and the colour is that of its mirror reflection in daylight. They and ε are means over polarisations. The film is free-standing and has that mean ε, and the sunlight is AM1.5G. The sphere is far smaller than the wavelength, and a value for a range is a mean over photon energy.", "The lowest plasmon is taken as the first energy at which ε₁ rises through zero with an ε₂ under 2, or under 5 if that zero is sharp. The strongest peak of energy loss can lie far higher. Over 8 eV ε₁ often grazes zero, so the plasmon can be many eV wide, and another zero could have counted. Its energy hasn't been tested against measurement."], "values": {"unscreened_plasma_energy_of_free_electrons_eV": 3.4, "least_unscreened_plasma_energy_over_polarisations_eV": 2.05, "polarisation_of_plasmon_and_onset": "along a", "lowest_plasmon_eV": 14.28, "interband_onset_eV": null, "reflectance_percent": {"450 nm": 37, "550 nm": 44, "633 nm": 48, "650 nm": 49}, "permittivity_at_633_nm": {"ε1": -0.7, "ε2": 13}, "interband_ε2": {"0.5 eV": 49, "0.75 eV": 35, "1 eV": 23, "1.25 eV": 18, "1.5 eV": 16, "2 eV": 13, "3 eV": 8.6, "5 eV": 7.4}, "plasmonic_quality_−ε1/ε2_at_633_nm": 0.05, "colour_CIELAB": {"L*": 72, "a*": 2, "b*": 7, "C*": 7}, "sunlight_absorbed_by_an_opaque_piece_percent": 47, "daylight_through_a_10_nm_film_percent": 37, "width_of_hyperbolic_range_eV": 0.0, "absorption_of_a_small_sphere_in_water_um2_per_um3": {"400 to 700 nm": 21, "700 to 1350 nm": 7.7}, "mean_interband_ε2_from_800_to_2500_nm": 26}, "structure": {"cell": {"a": 4.437, "b": 4.532, "c": 16.574}, "sites": [["Ba", "2a", 0, 0, 0], ["Sr", "2b", 0.5, 0, 0.2107], ["Ni", "2a", 0, 0, 0.7927], ["Ni", "2b", 0.5, 0, 0.4129], ["As", "2a", 0, 0, 0.3527], ["As", "2a", 0, 0, 0.6509], ["As", "2b", 0.5, 0, 0.5625], ["As", "2b", 0.5, 0, 0.8517]], "relaxed_in": "r²SCAN", "starting_structure": "a calculated one from the Open Quantum Materials Database"}, "ground_state": {"method": "r²SCAN", "program": "dft", "energy_above_hull_meV_per_atom": 21, "magnetic_order": "none"}, "notes_on_the_results": {"notes": ["The free electrons' plasma energy is 3.40 eV (4.2 along a, 3.6 along b and 2.0 along c). The plasmon is given for light polarised along a, where the crystal conducts best. That polarisation's ε₁ first rises through zero at 2.75 eV, but with an ε₂ of 8.5 that is too damped to count as a plasmon. The lowest zero that is sharp, or has little loss, is the plasmon at 14.28 eV.", "Up to 8 eV, the mean ε₂ of the transitions between bands has a local peak of 11 at 4.0 eV. For light polarised along a, the ε₂ of the transitions between bands is already over 1 at 0.3 eV, the lowest energy that is looked at, so no onset is given. A clear window, in which it stays under 1 just above the plasmon, is looked for only where the plasmon lies under 5 eV.", "At 633 nm, by axis, ε is −5.4 + 14i along a, −0.71 + 6.3i along b and 4.1 + 20i along c. Depending on the polarisation, it reflects 57% along a, 37% along b and 51% along c, a contrast of 20 points.", "The absorption of a small sphere of it in water has no strong, clear peak between 0.5 and 5 eV, but rises to 58 μm² per μm³ by 5 eV. The sphere's plasmon needs ε₁ near −3.5 and a small ε₂.", "From 0.52 eV to 2.87 eV, ε₁ is negative for one polarisation and positive for another, and that is the widest of several such stretches. But to count as hyperbolic it has to be larger in size than ε₂ in both, and no such range is 0.05 eV wide. Within that stretch it comes nearest at 1.20 eV, where ε is −18 + 26i along a, −12 + 13i along b and 13 + 19i along c."]}, "run_times": {"this_property": ["r²SCAN single point with independent-particle optics (8 atoms, 384 k-points, 68 empty bands, k·p interpolation between the k-points): 37 min on 4 vCPUs (AMD EPYC)."]}}